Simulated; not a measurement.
{"material": "amorphous La₇₃Y₁₈Al₉ oxide", "nominal_atomic_percent": {"Al": 3.6, "La": 29.2, "O": 60.0, "Y": 7.2}, "how_its_cells_were_made": "The learned potential PET-MAD-S 1.6 cooled 6 melts of about 100 atoms (starting temperature 3500 to 4100 K) at 77 to 90 K/ps, with its pressure corrected to DFT's, to 45% of their starting temperature, and then to 300 K in a few ps. VASP, in r²SCAN+rVV10 without spin, then relaxed each glass's atoms and volume at 0 K. Springs kept the hot anions from pairing. So fast a quench leaves more disorder than a real glass has, and the composition may really crystallise or unmix.", "cell": "Number 3 of 6. One cell's values scatter about the glass's.", "atoms_in_the_cell": {"Al": 4, "La": 29, "O": 60, "Y": 7}, "structure": {"method": "A learned potential's quench, last relaxed in r²SCAN+rVV10 by our DFT code.", "cubic_cell_side_angstrom": 11.774, "positions_angstrom": {"Al": [[7.76, 1.08, 3.47], [3.51, 2.38, 2.6], [9.26, 5.9, 8.17], [1.41, 3.24, 10.06]], "La": [[3.91, 5.68, 7.18], [7.7, 7.45, 1.85], [5.21, 11.27, 2.23], [5.76, 4.65, 3.11], [1.21, 8.93, 0.97], [1.43, 7.91, 5.76], [4.55, 8.47, 11.38], [1.39, 0.97, 0.68], [6.88, 5.74, 10.61], [6.56, 3.48, 8.05], [9.73, 8.22, 10.5], [2.21, 9.82, 8.82], [3.84, 4.35, 0.11], [2.03, 11.25, 4.31], [7.1, 2.47, 0.45], [3.99, 7.91, 3.37], [4.95, 10.56, 6.18], [10.12, 10.83, 2.38], [10.32, 2.87, 2.52], [10.92, 11.42, 9.97], [7.51, 10.71, 11.44], [1.92, 5.08, 3.4], [4.52, 0.99, 9.72], [10.53, 6.77, 3.99], [1.29, 6.48, 9.74], [6.53, 8.64, 8.49], [2.04, 1.89, 7.16], [6.99, 6.79, 5.71], [9.9, 2.89, 9.68]], "O": [[9.56, 8.46, 2.65], [1.62, 4.12, 8.49], [9.37, 0.69, 4.06], [5.86, 0.95, 7.68], [7.86, 2.85, 3.17], [0.63, 10.68, 2.43], [3.36, 6.27, 5.07], [8.96, 6.45, 0.03], [7.0, 8.15, 10.8], [7.72, 0.37, 1.83], [9.5, 3.5, 0.22], [4.31, 10.14, 4.07], [11.29, 2.53, 7.63], [0.6, 5.68, 5.34], [6.52, 4.91, 0.93], [10.89, 5.69, 8.8], [9.35, 5.44, 6.49], [4.7, 9.96, 9.35], [8.44, 5.76, 3.84], [4.98, 2.7, 1.65], [8.42, 10.17, 9.34], [5.33, 8.18, 6.4], [8.75, 7.56, 8.25], [5.89, 3.25, 10.33], [2.5, 9.89, 6.36], [8.41, 4.67, 9.09], [11.36, 9.31, 8.9], [0.19, 1.97, 10.35], [2.56, 0.32, 8.64], [2.87, 2.47, 10.69], [4.48, 6.2, 10.64], [5.66, 0.33, 11.62], [2.12, 3.15, 1.86], [1.05, 4.59, 11.16], [3.46, 9.31, 1.44], [10.88, 8.45, 5.67], [8.43, 1.16, 10.01], [8.35, 2.28, 6.83], [0.74, 0.94, 5.44], [6.27, 0.67, 4.3], [4.22, 3.27, 7.29], [10.6, 3.35, 4.93], [11.34, 5.08, 2.39], [3.57, 0.75, 5.7], [1.5, 7.62, 3.26], [3.13, 0.68, 2.51], [6.09, 6.98, 3.58], [3.86, 3.26, 4.07], [3.79, 5.74, 2.09], [11.64, 7.3, 11.51], [2.28, 7.27, 7.82], [9.85, 10.22, 0.05], [1.07, 10.88, 11.08], [2.37, 8.34, 10.67], [11.04, 1.1, 1.43], [7.52, 10.05, 6.82], [6.17, 5.96, 7.99], [6.35, 4.34, 5.57], [10.08, 11.56, 7.51], [6.37, 9.38, 1.4]], "Y": [[8.5, 3.87, 5.15], [10.48, 1.33, 5.97], [10.85, 5.34, 0.33], [7.93, 0.21, 7.93], [11.5, 4.53, 6.88], [9.8, 9.4, 7.26], [5.1, 2.17, 5.54]]}}, "density": {"method": "The volume that VASP's r²SCAN+rVV10 gave after the learned potential's quench.", "known_error": "It was 4% from the measured density (root mean square) in 45 oxide glasses and dense films.", "g_per_cm3": 5.82}, "thermal_conductivity": {"method": "Calculated by the harmonic theory of Allen and Feldman, in r²SCAN+rVV10 without spin, by our plane-wave PAW DFT code. That relaxed the cell's atoms again at its volume, to 0.003 eV/Å, and found its force constants by perturbation theory, at 500 eV and Γ. They were interpolated to 4×4×4 wavevectors, with the long-ranged forces of the Born charges. A mode's diffusivity sums its couplings to the others by the heat flux, and we gave that sum's delta function a Gaussian's standard deviation of 0.84 meV, which is four spacings of the lower half of the modes. The modes have Bose–Einstein statistics, and the structure is frozen at every temperature. Anharmonicity, the long free paths of sound waves, any electrons' heat and a film's interfaces are left out.", "known_error": "It usually reads low, and it failed its check on films. For about 55 bulk oxide glasses at room temperature, it gave a median 0.8 of the measured value, and 0.65 to 1.1 for eight in ten. About a quarter of those were measured as diffusivities, which we multiplied by our own heat capacities. For 19 oxide and nitride films the median was 0.8 too, but that range was 0.5 to 1.6, and it predicted the changes between one laboratory's films no better than assuming none. In–Zn and In–Ga–Zn oxides read 0.45 to 0.75, and no oxide of Hf or Zr could be checked. Other temperatures are nearly unchecked, and the cold values can be much lower still, as Si₃N₄'s was at 100 K.", "cautions": ["Some of these results are doubtful; see the notes after them."], "at_300_k_w_per_m_k": 0.749, "along_x_y_and_z_at_300_k_w_per_m_k": [0.771, 0.751, 0.724], "by_temperature_w_per_m_k": {"100 K": 0.441, "150 K": 0.574, "200 K": 0.659, "250 K": 0.713, "300 K": 0.749, "400 K": 0.79, "500 K": 0.811, "600 K": 0.823}, "notes_on_the_results": {"cautions": ["In this cell, some interpolated modes away from Γ are imaginary, and are left out."]}}, "dielectric_response": {"method": "Perturbation theory in r²SCAN+rVV10 by our DFT code, on a shifted 2×2×2 mesh, with the ions' part from the harmonic modes at Γ. One soft mode can dominate that part in a cell.", "known_error": "These weren't themselves checked against measurements. In 356 oxide cells both constants were a median 2% above those of a method in VASP, whose static constant erred by about 25% against measured oxides. That one was 1.6 to 1.8 times too high for five of nine films with much La or Zr, and only 0.4 to 0.6 of the four highest measured constants, those of Nb₂O₅, SrTa₂O₆, LaLuO₃ and a bismuth borate.", "electronic_dielectric_constant": 4.11, "static_dielectric_constant": 24.3, "mean_born_charges_e": {"Al": 2.58, "La": 4.03, "O": -2.55, "Y": 3.69}}, "run_times": ["r²SCAN+rVV10 relaxation, perturbation theory with a field and Allen–Feldman sums in our DFT code (100 atoms): 690 s on 16 vCPUs (AMD EPYC)."]}